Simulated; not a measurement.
{"title": "Zn dissolved in ZrC", "series": ["Guests in ZrC, between the sites", "Guests in ZrC, on the C site", "Guests in ZrC, on the Zr site", "Zn in conducting carbides, between the sites", "Zn in conducting carbides, on a metal's site", "Zn in conducting carbides, on a non-metal's site"], "method": "Plane-wave PAW DFT in our DFT code, in a neutral periodic cell of the ideal crystal, of fixed size, at 0 K, with no zero-point energy or spin–orbit coupling. The learned potentials PET-MAD-S 1.6 and PET-OMat-S 1.0 proposed starting structures, and give none of the values. r²SCAN relaxed them with quicker settings: a 2×2×2 k-mesh, a smearing of 0.2 eV, coarser grids, larger cores for a host's late metals, and plane waves that fade out around 390 eV. r²SCAN's energies are single points at those structures, on a 5×5×5 mesh (interpolated from a coarser one) with that cutoff at 390 eV and a search for lower electronic and magnetic states, and are extrapolated from a smearing of 0.1 eV to none. PBEsol, RPBE and optB86b-vdW gave single points on the coarse mesh, with spin only where r²SCAN has moments and with those structures stretched to each one's own lattice, and take r²SCAN's correction for the mesh.", "definitions": "A solution energy is that of putting one guest atom in the crystal, and is positive where that costs energy. The guest comes from hexagonal close-packed Zn. A removed host atom goes to a reservoir at either of two limits. Each is where the host meets that pure element (hexagonal close-packed Zr; diamond) or, if that comes first, where the other element's vacancies cost nothing. Each method has its own limits, which are named as in r²SCAN. These are outer bounds, which ignore antisites, the host's other compounds and any that the guest would form. A relaxation volume is by how much the defect would swell a free crystal, from the cell's pressure. The strain energy is roughly what that swelling would take off the solution energy, and hasn't been taken off. A route's highest saddle includes the making of any vacancy, and so is its activation energy in equilibrium, along its easiest direction. Routes and sites that aren't listed aren't compared, and may be lower.", "known_errors": "These solution energies haven't been checked against measurements. Interstitials' barriers in compounds haven't been checked against measurements. In compounds, activation energies were on average 51% off the measured ones, and 9 of 10 were too high. That misses our mark for the values. In tests, a final mesh 1.6 times as dense moved 9 solution energies by 0.03 eV on average (0.9% of their size, and 0.06 eV at most). Cells of twice the size moved 15 solution energies by 0.05 eV on average (1.4% of their size, and 0.19 eV at most). VASP in our DFT code's place moved 9 solution energies by 0.01 eV on average (0.3% of their size, and 0.03 eV at most).", "doubts": ["Some of these results are doubtful; see the notes after them."], "host": {"name": "ZrC", "structure": "rock salt", "space_group": "Fm-3m (225)", "r²SCAN lattice constants, Å": [4.712, 4.712, 4.712], "r²SCAN bulk modulus, GPa": 230, "supercell": "128 sites, at least 13.33 Å from their images", "formation energy, eV per atom": {"r²SCAN": -1.06, "PBEsol": -0.93, "RPBE": -0.92, "optB86b-vdW": -0.99}, "r²SCAN mean Bader charges, e": {"Zr": 2.0, "C": -2.0}, "r²SCAN chemical potentials, in eV from the pure elements'": {"Zr-rich (where C vacancies cost nothing)": {"Zr": -0.98, "C": -1.14}, "C-rich": {"Zr": -2.13, "C": 0.0}}}, "sites": {"on the Zr site": {"solution energy, eV": {"against pure Zr": {"r²SCAN": 6.6, "PBEsol": 6.59, "RPBE": 6.23, "optB86b-vdW": 6.48}, "Zr-rich (where C vacancies cost nothing)": {"r²SCAN": 5.61, "PBEsol": 5.69, "RPBE": 5.27, "optB86b-vdW": 5.69}, "C-rich": {"r²SCAN": 4.47, "PBEsol": 4.73, "RPBE": 4.39, "optB86b-vdW": 4.5}}, "agreement": "r²SCAN, PBEsol, RPBE and optB86b-vdW put its value against pure Zr from 6.23 to 6.60 eV, a spread of 6% of r²SCAN's value.", "in r²SCAN": {"guest's nearest atoms' distances, Å": {"C": [2.41, 2.42, 2.42, 2.42, 2.42, 2.42]}, "guest's Bader charge, e": 0.95, "guest's Bader volume, Å³": 10.9, "guest's moment, μB": 0.0, "relaxation volume, Å³": -1.5, "those distances in the perfect crystal, Å": {"C": [2.36, 2.36, 2.36, 2.36, 2.36, 2.36]}, "guest's distance from the site, Å": 0.01, "largest move of a host atom, Å": 0.06, "strain energy of the fixed cell, eV": 0.0, "atoms around the guest (x y z from it, Å)": "C -2.41 0.00 0.00; C 0.00 0.00 2.42; C 0.01 -2.42 0.00; C 0.01 0.01 -2.42; C 0.00 2.42 0.00; C 2.42 0.00 0.00; Zr -2.33 -2.33 0.00; Zr -2.33 0.00 2.33; Zr -2.33 0.00 -2.34; Zr 0.00 -2.33 -2.33; Zr 0.01 -2.33 2.34; Zr -2.33 2.34 0.00; Zr 0.01 2.34 2.33; Zr 2.34 0.00 2.33; Zr 0.01 2.34 -2.34; Zr 2.34 -2.33 0.00; Zr 2.34 0.00 -2.34; Zr 2.34 2.34 0.00"}}, "on the C site": {"solution energy, eV": {"against pure C": {"r²SCAN": 3.29, "PBEsol": 2.96, "RPBE": 3.06, "optB86b-vdW": 3.08}, "Zr-rich (where C vacancies cost nothing)": {"r²SCAN": 2.15, "PBEsol": 2.0, "RPBE": 2.19, "optB86b-vdW": 1.89}, "C-rich": {"r²SCAN": 3.29, "PBEsol": 2.96, "RPBE": 3.06, "optB86b-vdW": 3.08}}, "agreement": "r²SCAN, PBEsol, RPBE and optB86b-vdW put its value against pure C from 2.96 to 3.29 eV, a spread of 10% of r²SCAN's value.", "in r²SCAN": {"guest's nearest atoms' distances, Å": {"Zr": [2.56, 2.56, 2.56, 2.56, 2.56, 2.56]}, "guest's Bader charge, e": -0.76, "guest's Bader volume, Å³": 17.0, "guest's moment, μB": 0.0, "relaxation volume, Å³": 11.5, "those distances in the perfect crystal, Å": {"Zr": [2.36, 2.36, 2.36, 2.36, 2.36, 2.36]}, "guest's distance from the site, Å": 0.0, "largest move of a host atom, Å": 0.2, "strain energy of the fixed cell, eV": 0.06, "atoms around the guest (x y z from it, Å)": "Zr 0.00 -2.56 0.00; Zr -2.56 0.00 0.00; Zr 0.00 0.00 2.56; Zr 0.00 0.00 -2.56; Zr 0.00 2.56 0.00; Zr 2.56 0.00 0.00; C -2.36 -2.36 0.00; C 0.00 -2.36 -2.36; C -2.36 0.00 -2.36; C 2.36 0.00 2.36; C 2.36 2.36 0.00; C 0.00 2.36 2.36; C 0.00 -2.36 2.36; C -2.36 0.00 2.36; C -2.36 2.36 0.00; C 2.36 -2.36 0.00; C 2.36 0.00 -2.36; C 0.00 2.36 -2.36"}}, "added, as an interstitial": {"solution energy, eV": {"r²SCAN": 5.52, "PBEsol": 5.69, "RPBE": 5.74, "optB86b-vdW": 5.75}, "agreement": "r²SCAN, PBEsol, RPBE and optB86b-vdW put it from 5.52 to 5.75 eV, a spread of 4% of r²SCAN's value.", "in r²SCAN": {"form": "The guest lies off the sites, 2.03 Å from the nearest.", "guest's nearest atoms' distances, Å": {"C": [2.05, 2.06, 2.06, 2.06], "Zr": [2.35, 2.35, 2.35, 2.35]}, "guest's Bader charge, e": 0.42, "guest's Bader volume, Å³": 8.8, "guest's moment, μB": 0.0, "relaxation volume, Å³": 17.3, "atoms around the guest (x y z from it, Å)": "C 1.18 1.18 -1.19; C -1.19 1.18 1.18; C 1.18 -1.19 1.18; C -1.19 -1.19 -1.19; Zr 1.36 1.36 1.36; Zr -1.36 1.35 -1.36; Zr 1.35 -1.36 -1.36; Zr -1.36 -1.36 1.35", "strain energy of the fixed cell, eV": 0.13}}}, "compared": {"Zr-rich (where C vacancies cost nothing)": {"lowest of these sites": {"r²SCAN": "C site", "PBEsol": "C site", "RPBE": "C site", "optB86b-vdW": "C site"}, "each route's highest saddle over the guest on its lowest site, or in a pair with a vacancy where that lies lower, eV": {"as an interstitial": {"r²SCAN": 5.0, "PBEsol": 5.33, "RPBE": 5.08, "optB86b-vdW": 5.44}, "by Zr vacancies": {"r²SCAN": 12.21, "PBEsol": 12.48, "RPBE": 10.82, "optB86b-vdW": 12.97}, "by C vacancies": {"r²SCAN": 3.26, "PBEsol": 3.19, "RPBE": 3.01, "optB86b-vdW": 3.28}}, "such a pair's depth under the lowest site, with its vacancy paid for and with no clusters, eV": {"on C sites": {"r²SCAN": 0.1, "PBEsol": 0.09, "RPBE": 0.1, "optB86b-vdW": 0.09}}, "lowest of these routes": {"r²SCAN": "by C vacancies", "PBEsol": "by C vacancies", "RPBE": "by C vacancies", "optB86b-vdW": "by C vacancies"}}, "C-rich": {"lowest of these sites": {"r²SCAN": "C site", "PBEsol": "C site", "RPBE": "C site", "optB86b-vdW": "C site"}, "each route's highest saddle over the guest on its lowest site, eV": {"as an interstitial": {"r²SCAN": 3.76, "PBEsol": 4.27, "RPBE": 4.1, "optB86b-vdW": 4.16}, "by Zr vacancies": {"r²SCAN": 8.67, "PBEsol": 9.48, "RPBE": 8.09, "optB86b-vdW": 9.32}, "by C vacancies": {"r²SCAN": 4.3, "PBEsol": 4.06, "RPBE": 3.78, "optB86b-vdW": 4.37}}, "lowest of these routes": {"r²SCAN": "as an interstitial", "PBEsol": "by C vacancies", "RPBE": "by C vacancies", "optB86b-vdW": "as an interstitial"}}}, "notes_on_the_results": {"doubts": ["The route by Zr vacancies has doubts, which its own record lists."]}, "run_times": ["r²SCAN relaxation of the perfect supercell, in our DFT code (128 atoms): 56 s on 16 vCPUs (AMD EPYC).", "r²SCAN single points at the full cutoff, on the fine mesh with a search for lower electronic states, and on the coarse mesh, in our DFT code (128 atoms): 667 s on 16 vCPUs (AMD EPYC).", "single points in PBEsol, RPBE, optB86b-vdW, in our DFT code (128 atoms): 83 s on 8 vCPUs (AMD EPYC).", "relaxations of a reference crystal or molecule in each functional, in our DFT code, 8 runs (2 to 8 atoms): 4 to 13 s each on 8 vCPUs (AMD EPYC).", "a search for single sites' forms with the learned potential PET-OMat-S 1.0, which only proposes structures, 2 runs (128 atoms): 116 to 134 s each on 4 vCPUs (AMD EPYC).", "r²SCAN relaxations of one site, in our DFT code, 2 runs (128 atoms): 69 to 97 s each on 8 vCPUs (AMD EPYC 9755).", "r²SCAN single points at the full cutoff, on the fine mesh with a search for lower electronic states, and on the coarse mesh, in our DFT code, 4 runs (128 to 129 atoms): 27 to 30 s each on one H100.", "single points in PBEsol, RPBE, optB86b-vdW, in our DFT code, 3 runs (128 to 129 atoms): 11 to 15 s each on one H100.", "a search for forms and paths with the learned potential PET-OMat-S 1.0, which only proposes structures (129 atoms): 444 s on 8 vCPUs (Intel Xeon).", "a stretch of the search for the lowest path, which is many r²SCAN relaxations and elastic bands, in our DFT code (129 atoms): 56 s on one H100."]}